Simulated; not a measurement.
{"formula": "C8H13Cl2N5O4Zn", "space_group": "P-1", "property": "spin–orbit splittings at the band edges", "method": {"name": "r²SCAN with spin–orbit coupling", "program": "dft", "known_error": "In our tests on 11 semiconductors with no atom heavier than tellurium, r²SCAN's split-off energies were typically 5% under the measured ones (in Carrier and Wei, arXiv:cond-mat/0403409), while its gaps are usually too narrow, and its spin splittings have had only one test against measurement (Sakano et al., arXiv:1205.3005)."}, "notes": ["The bands, and so the gap, were made self-consistent with spin–orbit coupling, with no atom moved.", "The crystal has an inversion, which with time reversal keeps every level twofold, so no band's spins are split.", "Coordinates of k are in the reciprocal axes of the conventional cell.", "The remaining notes are on the crystal's structure and ground state.", "In a crystal of molecules, the gap in r²SCAN+rVV10 was typically 35 to 45% narrower than by G₀W₀ in our tests."], "structure": {"cell": {"a": 7.65, "b": 8.447, "c": 10.747, "alpha": 99.43, "beta": 106.05, "gamma": 92.9}, "sites": [["Zn", "2i", 0.1613, 0.2021, 0.2148], ["C", "2i", 0.0018, 0.7948, 0.3495], ["C", "2i", 0.0956, 0.0806, 0.8181], ["C", "2i", 0.1021, 0.9439, 0.3718], ["C", "2i", 0.1628, 0.7289, 0.5373], ["C", "2i", 0.2328, 0.3665, 0.8543], ["C", "2i", 0.2476, 0.9915, 0.4884], ["C", "2i", 0.3293, 0.6277, 0.2175], ["C", "2i", 0.4775, 0.6875, 0.1645], ["O", "2i", 0.2296, 0.3594, 0.3843], ["O", "2i", 0.35, 0.12, 0.5235], ["O", "2i", 0.3776, 0.4139, 0.81], ["O", "2i", 0.3934, 0.6279, 0.3555], ["N", "2i", 0.0232, 0.6859, 0.4279], ["N", "2i", 0.0385, 0.0193, 0.2657], ["N", "2i", 0.1237, 0.2184, 0.7727], ["N", "2i", 0.2056, 0.6299, 0.6226], ["N", "2i", 0.2684, 0.8748, 0.5669], ["H", "2i", 0.129, 0.5214, 0.6045], ["H", "2i", 0.175, 0.0599, 0.9131], ["H", "2i", 0.1433, 0.4631, 0.8508], ["H", "2i", 0.2167, 0.703, 0.1952], ["H", "2i", 0.2783, 0.3417, 0.9545], ["H", "2i", 0.2765, 0.5037, 0.169], ["H", "2i", 0.2842, 0.3005, 0.454], ["H", "2i", 0.3063, 0.4605, 0.3932], ["H", "2i", 0.3138, 0.6586, 0.7043], ["H", "2i", 0.3761, 0.896, 0.6513], ["H", "2i", 0.4233, 0.6846, 0.0583], ["H", "2i", 0.4693, 0.7287, 0.3977], ["H", "2i", 0.4715, 0.1875, 0.7875], ["Cl", "2i", 0.0464, 0.7248, 0.9462], ["Cl", "2i", 0.4187, 0.1389, 0.1634]], "relaxed_in": "r²SCAN+rVV10", "starting_structure": "a measured one from the Crystallography Open Database"}, "values": {"r²SCAN_gap_without_the_coupling_eV": 3.54, "r²SCAN_gap_with_the_coupling_eV": 3.54, "valence_top_at": "zone-boundary point k = (0.5, 0, −0.5)", "conduction_bottom_at": "zone-boundary point k = (0, 0, 0.5)", "valence_spin_splitting_meV": 0, "valence_spin_splitting_coefficient_α_eV_Å": 0, "conduction_spin_splitting_meV": 0, "conduction_spin_splitting_coefficient_α_eV_Å": 0}, "ground_state": {"method": "r²SCAN+rVV10", "program": "dft", "energy_above_hull_meV_per_atom": 167, "magnetic_order": "none"}, "notes_on_the_results": {"notes": ["Without the coupling, neither edge is a threefold level that lies clear of the other bands, so no split-off energy is given.", "The remaining notes are on the crystal's structure and ground state.", "Its volume ends 5% smaller than in the measured structure from which it began. The calculation leaves out thermal and zero-point expansion."]}, "run_times": {"this_property": ["r²SCAN single point, 2 runs (66 atoms): 11 s (18 k-points) and 39 s (72 k-points) on 16 vCPUs (Intel Xeon).", "r²SCAN single point with band energies, 2 runs (66 atoms, 18 k-points): 27 s (bands at 44 k-points) and 76 s (bands at 82 k-points) on 16 vCPUs (Intel Xeon).", "r²SCAN+SOC single point with band energies (66 atoms, 18 k-points, with a search for the band edges over many further k-points): 86 s on 16 vCPUs (Intel Xeon).", "Together these used 64 vCPU-minutes."]}}